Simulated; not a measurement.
{"formula": "La2Cu3AuGe4", "space_group": "P-4m2", "property": "Mössbauer parameters", "of": {"nucleus": "197Au"}, "method": {"name": "r²SCAN", "program": "dft", "known_error": "Those of linear gold(I) were 11 to 38% too small, and those of square-planar gold(III) up to 1.9 mm/s off, most of all where the measured one is near zero."}, "notes": ["Spin–orbit coupling is left out, which can move the gradients at and beside Au. In our tests it moved some heavy elements' by next to nothing, and Bi's in Bi₂Se₃ by over half.", "The line was fitted to shifts from −1.47 to +2.45 mm/s, so one outside that range may be further off."], "values": {"sites": {"Au": {"isomer_shift_mm_per_s": null, "quadrupole_splitting_mm_per_s": -0.64, "Vzz_1e21_V_per_m2": -6.04, "asymmetry": 0, "Vzz_axis": "along c"}}}, "structure": {"cell": {"a": 4.323, "c": 10.061}, "sites": [["La", "2g", 0, 0.5, 0.2549], ["Cu", "1a", 0, 0, 0], ["Cu", "2g", 0, 0.5, 0.6208], ["Au", "1b", 0.5, 0.5, 0], ["Ge", "1c", 0.5, 0.5, 0.5], ["Ge", "1d", 0, 0, 0.5], ["Ge", "2g", 0, 0.5, 0.8613]], "relaxed_in": "r²SCAN", "starting_structure": "a calculated one from the Alexandria database"}, "ground_state": {"method": "r²SCAN", "program": "dft", "energy_above_hull_meV_per_atom": 25, "magnetic_order": "none"}, "notes_on_the_results": {"notes": ["The parameters are for atoms at rest. Velocities are for the γ ray of 77.3 keV. The splitting has the sign of eQVzz, for the ground level's tabulated quadrupole moment Q of +547 mb (Stone, IAEA, INDC(NDS)-0833, 2021).", "At Au the isomer shift comes out as +2.68 mm/s.", "At Au, a coarser mesh of k-points changes the quadrupole splitting by 0.05 mm/s.", "By Löwdin's projections in the DFT code, Au's d orbitals hold 9.55 electrons, and dxy + dx²−y² − (dxz + dyz)/2 − dz² is +0.03, with z along the axis of Vzz. These counts move charge from anions to cations, so they compare only between sites with like neighbours, and to about 0.03 electron. A positive imbalance makes Vzz more positive, but uneven p orbitals, which aren't counted, often outweigh it.", "The isomer shift is against a source in Pt, from the density at the nucleus by a straight line that is fitted to the measured shifts of 12 sites. It misses those by nearly a fifth of their range, so the shift isn't given as a value."]}, "run_times": {"this_property": ["r²SCAN single point with electric field gradients (10 atoms, 2,048 k-points): 4.7 min on 4 vCPUs (Intel Xeon).", "r²SCAN single point with electric field gradients on a coarser k-mesh as a check (10 atoms, 968 k-points): 48 s on 4 vCPUs (Intel Xeon).", "r²SCAN single point (10 atoms, 486 k-points): 48 s on 4 vCPUs (AMD EPYC).", "Together these used 25 vCPU-minutes."]}}